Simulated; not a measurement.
{"material": "amorphous SiO₂/largely crystalline HfO₂ with an oxide layer of La", "family": "dipole layers between amorphous silica and largely crystalline hafnia", "design": {"dopant": "La", "codopant": null, "share": 50}, "added_cations_1e14_per_cm2": {"La": 7.26}, "method": "Learned potentials made this structure. NEP89 quenched the two films, and PET-MAD relaxed them, and then, with every mass set to 25 u, melted the middle of the stack at 5000 K, held it at 3200 K for 4.5 ps, cooled it to 1400 K in 9 ps and then to 100 K, and relaxed it. r²SCAN at 500 eV (PAW, Γ point, dipole correction) then relaxed it for up to 12 steps, towards 0.12 eV/Å. Atoms tagged 0 stayed where the potentials put them, and those tagged 2 moved as one body. The undoped stacks' and crystalline oxides' values were calculated beforehand in the DFT code, with the same PAW files. A threshold shift is the vacuum step of a blank, which is the same stack with a layer of HfO₂, less this stack's.", "check_against_measurements": "This method missed its check: for six elements, differences between mean shifts were 0.32 V off, where 0.25 was allowed and predicting no change gives 0.44. That supports a large change's direction, and not its size. The other quantities are unchecked.", "limits": "There is no silicon channel, gate metal or fixed charge, and the layer was put at the interface by hand. The potentials have no explicit long-range electrostatics. PET-MAD's energies favour large dipoles more than r²SCAN's do, so it probably exaggerates differences between layers. The slab's free faces can set its gap. The melt's height is fixed by an assumed volume for each oxide, which the added thickness mostly repeats.", "note": "This is one small glass. Its step scatters from glass to glass by 0.6 to 1.2 V, depending on the layer, so only the mean of many is a prediction. A state's shares are as the DFT code divides it among the atoms, and another division would give other shares.", "zero_of_the_shifts": "The blank only adds HfO₂ to HfO₂, which should shift nothing, yet its vacuum step lies 0.26 ± 0.05 V from that of the stack with no layer, for an unknown cause. So the zero of these shifts is unsure by about that much, and those from the blank were mostly more negative than the measured ones.", "threshold_shift_of_all_cells_V": {"mean": -0.573, "standard_error": 0.06, "cells": 127, "mean_from_the_stack_with_no_layer": -0.309}, "r2SCAN": {"vacuum_step_hafnia_less_silica_eV": -2.222, "slab_gap_eV": 3.628, "highest_filled_state_shares": {"O": 0.94, "Si": 0.03, "Hf": 0.0, "La": 0.02}, "lowest_empty_state_shares": {"O": 0.39, "Si": 0.0, "Hf": 0.61, "La": 0.0}, "threshold_shift_V": 1.256, "largest_force_left_eV_per_angstrom": 0.103, "dopants": {"La": {"effective_coordination_number": 5.15, "oxygen_bond_angstrom": 2.438, "share_of_its_oxygens_on_Si": 0.5, "share_of_its_oxygens_on_Hf": 0.63}}, "Si_O_Si_bridges": 39, "oxygens_on_one_Si": 18, "O_O_bonds": 0}, "HSE06_on_that_structure": {"vacuum_step_hafnia_less_silica_eV": -2.428, "slab_gap_eV": 4.627}, "structure_from_the_learned_potentials": {"cell_angstrom": [10.5, 10.5, 30.0], "elements": "O Si Si Si O O O Si O O O O O O O Si O O Si Si O O Si O O Si O O Si O Si O Si O Si O O O Si O O O O O Si Si O O O Si O O O O Si O O Si O O O O O Si O Si O Si Si Si O O O O Hf O O O Hf Hf O Hf O Hf Hf O O Hf O O O O Hf O O O O Hf Hf O O O Hf O O Hf O O O O Hf O Hf Hf O O Hf Hf Hf O O O O O O O O O Hf O O Hf Hf Hf Hf O O O O Hf O O O O O La O La O O La La O O O O O La La La La O O O", "tags": "00010101100101010011101101110001011110000001000010010101011110101100010112121211111222221212111212222222112122211212121121221211112122121122211111111111111111111111", "positions_angstrom": [[7.743, 0.365, 5.794], [9.655, 6.299, 8.413], [7.18, 1.645, 6.67], [4.973, 5.677, 11.413], [1.966, 5.513, 5.997], [2.593, 3.81, 9.96], [10.245, 7.582, 7.628], [2.105, 9.194, 10.568], [1.226, 0.02, 11.104], [6.762, 8.245, 5.6], [7.498, 1.3, 8.248], [6.972, 2.979, 13.494], [8.402, 5.485, 7.763], [7.613, 6.283, 14.047], [0.429, 5.288, 8.335], [6.839, 2.13, 14.913], [3.124, 0.401, 7.021], [3.268, 7.054, 7.759], [8.729, 5.69, 15.091], [0.096, 6.8, 11.149], [4.761, 6.302, 9.932], [9.973, 4.476, 6.043], [1.494, 3.881, 11.172], [3.641, 5.303, 12.192], [5.882, 6.712, 7.587], [6.258, 2.83, 11.996], [4.994, 6.129, 14.659], [7.104, 10.126, 10.387], [1.796, 0.036, 7.891], [5.55, 1.588, 6.47], [4.544, 6.226, 8.345], [1.299, 7.799, 10.705], [3.195, 3.532, 8.437], [9.451, 6.708, 9.955], [8.101, 0.666, 11.162], [7.42, 2.152, 11.099], [5.824, 6.81, 12.224], [1.057, 1.199, 8.785], [6.973, 10.341, 8.796], [4.412, 6.795, 5.461], [4.245, 4.676, 7.963], [9.366, 8.758, 5.609], [4.045, 2.17, 8.546], [1.78, 3.369, 12.692], [7.913, 9.271, 6.189], [8.308, 4.665, 6.365], [7.144, 5.593, 5.562], [2.264, 9.379, 8.936], [9.391, 0.67, 10.196], [2.872, 6.86, 6.181], [5.365, 10.351, 8.438], [0.677, 5.273, 11.273], [7.734, 9.245, 7.838], [3.426, 9.243, 11.469], [6.051, 6.814, 5.976], [8.449, 0.308, 12.669], [7.751, 3.126, 6.339], [6.132, 6.903, 13.814], [1.475, 0.04, 16.58], [9.608, 4.557, 14.412], [2.902, 1.053, 14.491], [1.903, 3.441, 7.425], [5.907, 4.294, 11.402], [0.908, 4.65, 6.902], [9.937, 7.416, 12.47], [1.456, 0.848, 15.159], [0.64, 10.018, 6.92], [0.274, 8.526, 6.429], [4.538, 0.976, 7.588], [0.42, 1.143, 10.249], [1.712, 7.989, 5.791], [6.284, 8.52, 14.152], [7.928, 2.563, 18.221], [2.296, 5.807, 22.718], [10.481, 2.27, 20.339], [10.269, 2.312, 22.511], [6.242, 0.681, 20.843], [2.297, 9.308, 22.721], [7.293, 2.393, 20.143], [5.374, 5.625, 20.013], [6.229, 7.644, 16.957], [8.723, 5.61, 20.661], [5.42, 7.604, 20.321], [3.762, 9.306, 24.118], [6.427, 0.563, 23.016], [7.542, 2.314, 22.719], [5.014, 5.812, 22.534], [6.427, 7.561, 23.017], [5.952, 3.096, 15.89], [5.057, 0.56, 24.491], [5.411, 10.242, 17.87], [7.873, 4.063, 24.535], [5.602, 9.545, 19.78], [6.496, 4.183, 21.015], [3.582, 4.844, 20.286], [7.539, 9.313, 22.722], [0.861, 2.356, 15.627], [3.762, 2.306, 24.118], [9.019, 2.312, 24.099], [10.311, 7.562, 24.466], [7.871, 0.564, 24.534], [10.268, 5.811, 22.511], [3.761, 5.806, 24.116], [5.014, 9.312, 22.535], [1.682, 7.5, 20.85], [8.975, 9.389, 20.603], [2.614, 7.556, 24.535], [7.959, 5.164, 16.464], [2.614, 4.057, 24.534], [5.058, 7.558, 24.492], [1.182, 0.557, 22.999], [0.228, 0.275, 14.283], [1.656, 5.604, 19.958], [1.182, 4.056, 22.997], [0.442, 2.454, 18.427], [2.614, 0.556, 24.539], [6.201, 9.406, 16.101], [9.019, 5.81, 24.099], [1.942, 3.345, 17.121], [4.083, 9.252, 15.839], [10.313, 4.058, 24.467], [7.396, 5.598, 19.129], [10.31, 0.561, 24.467], [5.058, 4.06, 24.493], [5.609, 2.911, 19.09], [5.015, 2.313, 22.536], [1.232, 0.648, 20.851], [2.972, 4.432, 15.824], [1.843, 9.272, 19.988], [5.096, 5.301, 18.013], [2.297, 2.305, 22.721], [6.635, 4.018, 17.505], [1.182, 7.558, 22.997], [9.018, 9.311, 24.099], [3.359, 10.317, 17.399], [7.541, 5.812, 22.72], [8.426, 7.545, 21.053], [1.21, 3.863, 20.873], [7.872, 7.561, 24.533], [6.427, 4.062, 23.017], [10.267, 9.311, 22.511], [3.63, 10.392, 19.769], [1.937, 5.124, 18.098], [7.54, 9.289, 19.24], [3.153, 1.938, 17.83], [3.754, 3.742, 13.82], [6.094, 0.696, 14.849], [3.74, 2.334, 20.252], [9.482, 7.044, 15.625], [4.946, 1.946, 12.315], [3.891, 6.622, 16.589], [4.428, 10.273, 13.177], [10.202, 5.999, 19.479], [8.949, 3.572, 20.603], [8.9, 0.963, 20.308], [0.36, 2.657, 10.857], [8.236, 9.564, 16.324], [9.155, 8.88, 13.926], [8.436, 7.371, 17.709], [9.426, 0.99, 17.148], [9.906, 2.596, 13.493], [8.383, 1.97, 15.372], [10.435, 9.211, 19.302], [2.63, 8.628, 18.257]]}, "structure_after_r2SCAN": {"cell_angstrom": [10.5, 10.5, 30.0], "elements": "O Si Si Si O O O Si O O O O O O O Si O O Si Si O O Si O O Si O O Si O Si O Si O Si O O O Si O O O O O Si Si O O O Si O O O O Si O O Si O O O O O Si O Si O Si Si Si O O O O Hf O O O Hf Hf O Hf O Hf Hf O O Hf O O O O Hf O O O O Hf Hf O O O Hf O O Hf O O O O Hf O Hf Hf O O Hf Hf Hf O O O O O O O O O Hf O O Hf Hf Hf Hf O O O O Hf O O O O O La O La O O La La O O O O O La La La La O O O", "tags": "00010101100101010011101101110001011110000001000010010101011110101100010112121211111222221212111212222222112122211212121121221211112122121122211111111111111111111111", "positions_angstrom": [[7.743, 0.365, 5.794], [9.655, 6.299, 8.413], [7.18, 1.645, 6.67], [5.029, 5.81, 11.419], [1.966, 5.513, 5.997], [2.609, 3.831, 9.951], [10.245, 7.582, 7.628], [2.11, 9.2, 10.565], [1.174, -0.011, 11.096], [6.762, 8.245, 5.6], [7.498, 1.3, 8.248], [7.166, 3.055, 13.46], [8.402, 5.485, 7.763], [7.714, 6.266, 13.963], [0.429, 5.288, 8.335], [7.03, 2.226, 14.888], [3.124, 0.401, 7.021], [3.268, 7.054, 7.759], [8.893, 5.794, 14.991], [0.118, 6.815, 11.128], [4.8, 6.35, 9.918], [9.973, 4.476, 6.043], [1.496, 3.899, 11.132], [3.683, 5.466, 12.183], [5.882, 6.712, 7.587], [6.378, 2.939, 12.0], [5.132, 6.294, 14.618], [7.106, 10.201, 10.404], [1.796, 0.036, 7.891], [5.55, 1.588, 6.47], [4.544, 6.226, 8.345], [1.349, 7.779, 10.691], [3.195, 3.532, 8.437], [9.459, 6.723, 9.952], [8.13, 0.774, 11.109], [7.468, 2.268, 11.016], [5.905, 6.964, 12.178], [1.057, 1.199, 8.785], [6.973, 10.341, 8.796], [4.412, 6.795, 5.461], [4.245, 4.676, 7.963], [9.366, 8.758, 5.609], [4.045, 2.17, 8.546], [1.85, 3.417, 12.641], [7.913, 9.271, 6.189], [8.308, 4.665, 6.365], [7.144, 5.593, 5.562], [2.264, 9.379, 8.936], [9.385, 0.708, 10.112], [2.872, 6.86, 6.181], [5.365, 10.351, 8.438], [0.666, 5.274, 11.253], [7.734, 9.245, 7.838], [3.425, 9.3, 11.474], [6.051, 6.814, 5.976], [8.542, 0.465, 12.615], [7.751, 3.126, 6.339], [6.292, 7.006, 13.754], [1.75, 0.164, 16.545], [9.822, 4.686, 14.346], [3.056, 1.14, 14.362], [1.903, 3.441, 7.425], [5.957, 4.417, 11.501], [0.908, 4.65, 6.902], [9.984, 7.453, 12.447], [1.659, 0.97, 15.124], [0.64, 10.018, 6.92], [0.274, 8.526, 6.429], [4.538, 0.976, 7.588], [0.418, 1.14, 10.235], [1.712, 7.989, 5.791], [6.53, 8.611, 14.104], [8.236, 2.666, 18.224], [2.712, 5.918, 22.713], [10.832, 2.369, 20.326], [10.685, 2.422, 22.507], [6.614, 0.77, 20.83], [2.712, 9.418, 22.716], [7.642, 2.51, 20.148], [5.724, 5.729, 19.97], [6.466, 7.772, 16.921], [9.041, 5.713, 20.63], [5.68, 7.721, 20.183], [4.178, 9.417, 24.114], [6.842, 0.674, 23.012], [7.958, 2.425, 22.714], [5.43, 5.923, 22.529], [6.842, 7.672, 23.012], [6.172, 3.188, 15.888], [5.473, 0.671, 24.486], [5.701, 10.36, 17.822], [8.288, 4.174, 24.53], [5.938, 9.666, 19.714], [6.91, 4.336, 21.011], [3.938, 4.963, 20.281], [7.955, 9.423, 22.717], [1.114, 2.48, 15.621], [4.178, 2.416, 24.114], [9.435, 2.422, 24.094], [10.727, 7.672, 24.461], [8.287, 0.675, 24.529], [10.683, 5.921, 22.506], [4.177, 5.917, 24.111], [5.43, 9.422, 22.53], [2.069, 7.607, 20.856], [9.293, 9.486, 20.588], [3.03, 7.666, 24.53], [8.19, 5.272, 16.402], [3.03, 4.167, 24.529], [5.473, 7.668, 24.487], [1.598, 0.667, 22.994], [0.358, 0.407, 14.344], [2.009, 5.706, 19.968], [1.598, 4.167, 22.992], [0.725, 2.568, 18.414], [3.03, 0.666, 24.534], [6.431, 9.525, 16.03], [9.435, 5.921, 24.094], [2.211, 3.441, 17.12], [4.32, 9.4, 15.792], [10.728, 4.169, 24.462], [7.743, 5.707, 19.085], [10.725, 0.672, 24.462], [5.473, 4.17, 24.488], [5.932, 3.053, 19.143], [5.431, 2.424, 22.531], [1.634, 0.783, 20.846], [3.219, 4.513, 15.812], [2.191, 9.376, 19.988], [5.417, 5.392, 17.987], [2.713, 2.416, 22.716], [6.927, 4.096, 17.468], [1.597, 7.668, 22.992], [9.434, 9.421, 24.094], [3.631, 10.43, 17.366], [7.957, 5.922, 22.715], [8.667, 7.652, 21.066], [1.604, 3.944, 20.859], [8.288, 7.672, 24.528], [6.842, 4.173, 23.012], [10.683, 9.422, 22.507], [3.976, 10.492, 19.761], [2.273, 5.23, 18.111], [7.895, 9.411, 19.199], [3.437, 2.047, 17.823], [3.829, 3.847, 13.729], [6.289, 0.796, 14.8], [4.048, 2.428, 20.236], [9.616, 7.178, 15.487], [5.088, 2.031, 12.33], [4.116, 6.694, 16.591], [4.57, 10.329, 13.096], [10.555, 6.115, 19.518], [9.319, 3.682, 20.607], [9.251, 1.065, 20.336], [0.382, 2.649, 10.86], [8.457, 9.689, 16.282], [9.319, 9.029, 13.84], [8.656, 7.49, 17.616], [9.692, 1.079, 17.098], [10.03, 2.697, 13.467], [8.569, 2.085, 15.374], [10.782, 9.328, 19.338], [2.921, 8.746, 18.236]]}, "run_times": ["melt and quench of 2 cells with the learned potential PET-MAD, 64 runs (164 atoms): 2,375 to 5,383 s each on 4 vCPUs (AMD EPYC, Intel Xeon).", "r²SCAN relaxation, 128 runs (164 atoms): 133 to 978 s each on 16 vCPUs (AMD EPYC, Intel Xeon).", "HSE06 single point, 4 runs (164 atoms): 462 to 799 s each on 16 vCPUs (AMD EPYC, Intel Xeon)."]}